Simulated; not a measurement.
{"series": "Splitting the dimer of Al(NEt2)Z2, in the gas", "what_changes": "the ligand Z", "about": "These values are gathered from the members' own records, and the series may have further members that aren't given here. A pair of members is compared in the methods that have both. The methods disagree on it if two put it in opposite orders, each by more than any stated margin, and it's otherwise too close to tell if one is within that margin. Signs are counted likewise. A percentage is null where the mean size is within the margin. Agreement between methods doesn't show that they're right.", "quantities": [{"quantity": "the reaction's enthalpy at 298 K, in kJ/mol", "methods_and_checks": ["Single points, in Gaussian bases, on PBE0-D3(BJ) structures, with shared vibrational and spin–orbit terms. CCSD(T) is in a triple-zeta basis, with MP2's correction to quadruple zeta. A member may never have been made. The check that follows covers only the members that are marked as within it. On 20 measured enthalpies of splitting dimers (halides of Li, Na, K, Al, Ga, In, Sn and Fe, and Al2Me6), ωB97M-V is off by a mean of 5 kJ/mol (3.1%), and passes the marks that were set beforehand."], "members": [{"member": "AlH2(NEt2) (Z = H)", "note": "The dimer is bridged by 2 NEt2.", "ωB97M-V": 238.0, "PBE0-D3(BJ)": 238.9, "r²SCAN-D4": 235.3, "ωB97M(2)": 233.0, "CCSD(T)": 233.7}, {"member": "AlMe2(NEt2) (Z = Me)", "note": "The dimer is bridged by 2 NEt2.", "ωB97M-V": 236.1, "PBE0-D3(BJ)": 231.9, "r²SCAN-D4": 229.4, "ωB97M(2)": 229.2, "CCSD(T)": 231.3}, {"member": "AlCl2(NEt2) (Z = Cl)", "note": "The dimer is bridged by 2 NEt2.", "ωB97M-V": 282.9, "PBE0-D3(BJ)": 280.4, "r²SCAN-D4": 273.0, "ωB97M(2)": 278.0, "CCSD(T)": 275.8}], "agreement": {"margin": 4.0, "all methods": {"on_each_member's_sign": {"agree": 3, "disagree": 0}, "on_each_pair's_order": {"agree": 2, "disagree": 0, "too_close_to_tell": 1}}, "PBE0-D3(BJ) against ωB97M-V": {"on_each_member's_sign": {"agree": 3, "disagree": 0}, "on_each_pair's_order": {"agree": 2, "disagree": 0, "too_close_to_tell": 1}, "mean_difference": -1.93, "mean_absolute_difference_as_percent_of_the_mean_size": 1.0, "mean_absolute_difference_in_changes_between_members_as_percent_of_their_mean_size": 10.9}, "r²SCAN-D4 against ωB97M-V": {"on_each_member's_sign": {"agree": 3, "disagree": 0}, "on_each_pair's_order": {"agree": 2, "disagree": 0, "too_close_to_tell": 1}, "mean_difference": -6.43, "mean_absolute_difference_as_percent_of_the_mean_size": 2.5, "mean_absolute_difference_in_changes_between_members_as_percent_of_their_mean_size": 15.4}, "ωB97M(2) against ωB97M-V": {"on_each_member's_sign": {"agree": 3, "disagree": 0}, "on_each_pair's_order": {"agree": 2, "disagree": 0, "too_close_to_tell": 1}, "mean_difference": -5.6, "mean_absolute_difference_as_percent_of_the_mean_size": 2.2, "mean_absolute_difference_in_changes_between_members_as_percent_of_their_mean_size": 4.3}, "CCSD(T) against ωB97M-V": {"on_each_member's_sign": {"agree": 3, "disagree": 0}, "on_each_pair's_order": {"agree": 2, "disagree": 0, "too_close_to_tell": 1}, "mean_difference": -5.4, "mean_absolute_difference_as_percent_of_the_mean_size": 2.1, "mean_absolute_difference_in_changes_between_members_as_percent_of_their_mean_size": 6.0}}}]}